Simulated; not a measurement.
{"material": "amorphous Hf₈₅Si₁₀Ta₅ oxide", "family": "amorphous high-κ oxides", "design": {"base": "Hf", "second": "Ta", "second_percent": 5, "third": "Si", "third_percent": 10, "fourth": null, "fourth_percent": 0, "nitrogen": 0}, "nominal_atomic_percent": {"Hf": 28.1, "O": 66.94, "Si": 3.31, "Ta": 1.65}, "method": "One cell of this glass, which learned potentials quenched from the melt and DFT then relaxed. One cell's values scatter about the glass's. Springs kept the hot anions from pairing. So fast a quench leaves more disorder than a real glass has, and the composition may really crystallise or unmix. VASP then calculated the cells in r²SCAN+rVV10 at one k-point, without spin. A cell counts as relaxed if no force is over 0.15 eV/Å. A learned potential proposes how the ions follow a strain or a field, and directions in which it slides are pinned. That can leave one cell's modulus a fifth too high. The moduli are Voigt's averages, an upper bound. Neighbours are counted within 1.32 times the cation's usual distance to its three nearest anions, and their means are over the cations. The mean bond length averages each kind of bond's median. The formation energy is from the elements' crystals and molecules, whose runs had their own cutoff and k-meshes, with no correction. The electrons' responses are plain r²SCAN's. The spectrum is of independent electrons on a finer mesh, with the empty bands raised by HSE06's shift. Tauc's line is fitted where α is 30,000 to 200,000 per cm, and no gap is given where it ends well below the cells' lowest transitions. The index is at 633 nm, from ε∞ in a finite field, with that spectrum's dispersion.", "check_against_measurements": {"summary": "Against measurements on dense films and bulk glasses of oxides and oxynitrides, this method's mean error, and its root-mean-square error in a change, were: density 1% low and 5% (45 cases); Young's modulus 18% low and 21% (29 cases); index 1% high and 3% (34 cases); dielectric constant κ 3% low and 37% (76 cases); Tauc gap 13% low and 23% (31 cases, and 1 with no value). Over amorphous materials of all sorts, they were 1% high and 2% for 50 bond lengths, and 1% high and 13% for 53 coordination numbers. No formation energy or thermal conductivity was compared.", "properties": {"density": {"bar": "met", "least_change_taken_as_resolved": "12%"}, "Young's modulus": {"bar": "missed, with an error in a change of 21% (23% among films), against a bar of 11% and 64% for predicting no change", "least_change_taken_as_resolved": "26%"}, "refractive index": {"bar": "missed, with an error in a change of 4.1% among films, against a bar of 3.5% and 19% for predicting no change", "least_change_taken_as_resolved": "7%"}, "dielectric constant κ": {"bar": "missed, with an error in a change of 37% (45% among films), against a bar of 15% and 90% for predicting no change", "least_change_taken_as_resolved": "57%"}, "Tauc gap": {"bar": "missed, with an error in a change of 23%, against a bar of 9% and 39% for predicting no change", "least_change_taken_as_resolved": "26%"}, "mean bond length": {"bar": "missed, with an error in a change of 2.7% among films, against a bar of 2% and 22% for predicting no change", "least_change_taken_as_resolved": "4%"}, "mean coordination number": {"bar": "missed, with an error in a change of 13% (15% among films), against a bar of 10% and 69% for predicting no change", "least_change_taken_as_resolved": "17%"}}}, "atoms_in_the_cell": {"Hf": 28, "O": 67, "Si": 3, "Ta": 2}, "density_g_per_cm3": 9.244, "youngs_modulus_gpa": 164.691, "mean_coordination": 6.394, "mean_bond_length_angstrom": 2.079, "formation_energy_ev_per_atom": -3.632, "static_dielectric_constant": 19.137, "refractive_index": 2.097, "tauc_gap_ev": 5.366, "bulk_modulus_gpa": 157.502, "shear_modulus_gpa": 62.114, "electronic_dielectric_constant": 4.269, "hse06_gap_between_levels_at_gamma_ev": 4.751, "failures": [], "structure_from_the_learned_potential": {"cubic_cell_side_angstrom": 10.563, "positions_angstrom": {"Hf": [[7.917, 8.042, 7.428], [8.017, 8.377, 4.365], [1.668, 4.024, 9.737], [5.961, 10.346, 9.787], [9.749, 7.099, 10.005], [9.247, 2.236, 9.077], [0.43, 7.968, 2.688], [3.989, 2.484, 4.627], [6.62, 5.525, 4.71], [5.01, 8.522, 7.172], [0.2, 9.757, 8.104], [3.974, 7.286, 4.112], [2.433, 6.967, 9.575], [8.529, 10.007, 1.525], [6.236, 2.604, 7.161], [3.573, 5.303, 6.967], [6.687, 7.267, 1.742], [1.059, 0.994, 0.158], [2.397, 10.103, 4.943], [6.605, 5.351, 9.017], [0.897, 2.652, 6.407], [4.387, 4.819, 1.595], [9.052, 4.953, 2.347], [7.212, 2.462, 3.838], [9.316, 5.154, 6.733], [3.899, 1.534, 1.729], [3.419, 1.204, 8.117], [1.531, 4.542, 3.825]], "O": [[9.016, 9.842, 6.359], [8.464, 1.084, 3.134], [8.505, 6.154, 8.557], [3.896, 8.285, 10.205], [1.445, 2.474, 4.362], [9.831, 8.438, 0.972], [7.878, 1.447, 7.794], [3.97, 8.879, 5.448], [0.135, 2.829, 10.399], [1.858, 7.768, 1.039], [4.755, 10.453, 0.881], [7.51, 3.431, 9.734], [4.552, 1.722, 6.431], [10.249, 1.187, 7.42], [7.474, 4.27, 7.051], [5.762, 5.889, 0.217], [6.665, 9.397, 8.253], [2.168, 6.543, 5.43], [7.11, 8.871, 0.332], [2.387, 8.579, 3.361], [10.451, 7.639, 4.655], [3.598, 7.19, 7.84], [5.357, 1.626, 8.865], [7.295, 1.108, 0.32], [5.064, 4.329, 8.008], [2.35, 0.055, 1.436], [8.232, 6.688, 3.133], [3.291, 3.326, 2.704], [6.705, 8.779, 5.904], [4.619, 7.766, 2.127], [10.524, 3.439, 2.719], [0.946, 8.17, 9.182], [2.162, 2.863, 8.078], [0.234, 4.479, 5.486], [3.065, 5.191, 0.12], [9.186, 8.7, 8.788], [2.211, 0.956, 6.375], [5.308, 3.011, 0.783], [1.788, 0.191, 9.012], [0.546, 5.688, 10.214], [3.458, 0.735, 3.7], [7.099, 9.172, 2.724], [10.463, 6.801, 7.065], [10.129, 3.659, 7.893], [9.454, 9.234, 3.183], [8.199, 4.255, 4.161], [0.31, 5.913, 2.719], [10.353, 0.734, 1.698], [5.472, 1.937, 3.121], [6.09, 7.355, 3.932], [7.78, 3.293, 1.782], [2.702, 2.298, 0.134], [5.971, 5.223, 2.748], [2.88, 3.971, 5.554], [7.254, 1.39, 5.591], [9.625, 1.912, 5.304], [6.206, 6.968, 7.938], [4.259, 9.961, 8.324], [8.087, 6.623, 5.779], [2.051, 5.364, 8.254], [1.291, 8.929, 6.451], [3.149, 5.718, 3.078], [9.858, 0.415, 9.767], [5.751, 3.567, 5.119], [4.839, 6.136, 5.615], [8.404, 6.058, 0.731], [0.708, 0.05, 4.082]], "Si": [[8.721, 0.918, 6.383], [0.861, 7.419, 5.918], [6.91, 2.712, 0.544]], "Ta": [[3.349, 8.91, 1.282], [10.387, 1.553, 3.443]]}}, "structure_relaxed_by_dft": {"cubic_cell_side_angstrom": 10.539, "positions_angstrom": {"Hf": [[7.895, 8.022, 7.401], [7.983, 8.362, 4.344], [1.663, 4.021, 9.716], [5.928, 10.305, 9.769], [9.718, 7.082, 9.98], [9.218, 2.221, 9.064], [0.429, 7.968, 2.683], [3.98, 2.473, 4.612], [6.61, 5.5, 4.732], [4.989, 8.51, 7.166], [0.179, 9.728, 8.078], [3.982, 7.261, 4.118], [2.423, 6.959, 9.576], [8.51, 9.995, 1.509], [6.216, 2.603, 7.144], [3.529, 5.293, 6.957], [6.685, 7.248, 1.734], [1.059, 0.971, 0.148], [2.397, 10.08, 4.936], [6.581, 5.341, 8.987], [0.904, 2.655, 6.391], [4.387, 4.831, 1.6], [9.038, 4.947, 2.344], [7.191, 2.467, 3.811], [9.303, 5.141, 6.711], [3.886, 1.532, 1.721], [3.412, 1.223, 8.113], [1.532, 4.52, 3.795]], "O": [[9.004, 9.81, 6.356], [8.43, 1.065, 3.13], [8.484, 6.126, 8.531], [3.909, 8.265, 10.198], [1.441, 2.456, 4.343], [9.81, 8.423, 0.968], [7.851, 1.444, 7.771], [3.968, 8.86, 5.438], [0.143, 2.805, 10.356], [1.853, 7.759, 1.039], [4.757, 10.413, 0.919], [7.482, 3.425, 9.692], [4.542, 1.714, 6.42], [10.224, 1.189, 7.413], [7.437, 4.284, 6.998], [5.744, 5.869, 0.217], [6.644, 9.382, 8.229], [2.185, 6.534, 5.449], [7.096, 8.84, 0.31], [2.409, 8.552, 3.352], [10.45, 7.638, 4.641], [3.593, 7.17, 7.842], [5.347, 1.631, 8.856], [7.274, 1.108, 0.311], [5.039, 4.323, 7.988], [2.339, 0.052, 1.434], [8.229, 6.68, 3.116], [3.264, 3.316, 2.684], [6.682, 8.768, 5.888], [4.618, 7.683, 2.12], [10.507, 3.424, 2.695], [0.934, 8.159, 9.164], [2.176, 2.892, 8.038], [0.245, 4.476, 5.465], [3.057, 5.181, 0.122], [9.149, 8.672, 8.776], [2.211, 0.971, 6.348], [5.285, 3.01, 0.786], [1.766, 0.206, 8.96], [0.541, 5.674, 10.222], [3.453, 0.728, 3.688], [7.066, 9.14, 2.697], [10.427, 6.801, 7.052], [10.094, 3.647, 7.868], [9.419, 9.222, 3.172], [8.199, 4.247, 4.161], [0.314, 5.907, 2.718], [10.308, 0.737, 1.681], [5.452, 1.93, 3.106], [6.087, 7.322, 3.937], [7.763, 3.285, 1.771], [2.706, 2.272, 0.092], [5.977, 5.19, 2.761], [2.87, 3.962, 5.524], [7.241, 1.396, 5.569], [9.616, 1.89, 5.289], [6.188, 6.963, 7.925], [4.235, 9.944, 8.334], [8.078, 6.618, 5.759], [2.009, 5.379, 8.244], [1.299, 8.92, 6.442], [3.146, 5.701, 3.087], [9.818, 0.389, 9.751], [5.741, 3.545, 5.1], [4.833, 6.116, 5.626], [8.376, 6.036, 0.722], [0.719, 0.026, 4.037]], "Si": [[8.694, 0.913, 6.368], [0.869, 7.408, 5.914], [6.88, 2.711, 0.533]], "Ta": [[3.361, 8.882, 1.312], [10.359, 1.544, 3.433]]}}, "run_times": ["melt and quench on the learned potential PET-MAD-S 1.6 (with VASP's single points, to correct its pressure), 6 runs (99 to 100 atoms): 6,489 to 6,688 s each on 4 vCPUs (AMD EPYC).", "r²SCAN+rVV10 relaxation in VASP, 6 runs (99 to 100 atoms): 471 to 2,889 s each on 16 vCPUs (AMD EPYC).", "r²SCAN response to a field in VASP, 4 runs (99 to 100 atoms): 1,111 to 1,826 s each on 16 vCPUs (AMD EPYC, Intel Xeon).", "r²SCAN+rVV10 force constants in VASP, 4 runs (99 to 100 atoms): 409 to 1,007 s each on 16 vCPUs (AMD EPYC).", "r²SCAN+rVV10 elastic constants in VASP, 6 runs (99 to 100 atoms): 757 to 1,547 s each on 16 vCPUs (AMD EPYC, Intel Xeon).", "HSE06 levels in VASP, 4 runs (99 to 100 atoms): 215 to 347 s each on 16 vCPUs (AMD EPYC).", "r²SCAN optical spectrum in VASP, 4 runs (99 to 100 atoms): 561 to 841 s each on 16 vCPUs (AMD EPYC)."]}